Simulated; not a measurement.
{"kind": "a ferroelectric domain wall in a random alloy", "material": "Al₀.₇₅₀In₀.₂₅₀N", "phase": "wurtzite (P6₃mc), whose non-polar parent has flat hexagonal layers. That phase is assumed, and needn't be the stable one, nor switch in practice", "condition": "on its own relaxed lattice", "wall": "180° wall on (11-20), the armchair inversion boundary", "method": "Plane-wave PAW DFT at 0 K, with no applied field and no zero-point energy, in the DFT code, whose builds are named with the runs below. The main method is r²SCAN+rVV10, on whose forces the structures were relaxed. The periodic cell has 240 sites and two walls, and is 24 Å long. It holds one random arrangement (number 1), with the guests spread evenly over the planes, and its lattice is the single domain's, relaxed in the host's shape. The wall's energy is the mean of four walls, from two cells in which the domains have changed places, so that the alloy's local preference for either domain cancels. One wall was then put at four places, 1.6 Å apart, which climbing elastic bands join, with the wall held flat, so that all the rows of atoms in one plane reverse together. A wall that moves row by row meets lower barriers. The learned potential PET-MAD proposed starts and steps. It relaxed 6 shaken copies of each single domain, 11 of each place of the wall and several starting paths for each band, and DFT tried the lowest. A copy of a single domain in which a row had reversed wasn't counted, though in a rich alloy one can be lower. The values in r²SCAN, PBEsol, LDA and HSE06 are single points on the main method's structures, stretched as each one's lattice of the pure host is, which tend to agree better than separate relaxations would. In a rich alloy the pure host's stretch leaves the other methods under stress. The DFT code's energies are on a shifted 2×2×1 k-mesh, at a cutoff of 540 eV (510 in HSE06). Its search for lower electronic states was on for each of those points, which were closed shells, without spin.", "numerical_checks": "One arrangement in a small cell is only a sample. Along one series of AlScN the wall's energy strayed from a smooth trend by up to about 20%. Barriers hold only for the cell that is named, since in AlN eight lone defects' effects on one changed by 100% of their mean size, on average, in a cell of twice the area.", "series": ["The 180° wall on (11-20), the armchair inversion boundary, in AlN alloyed with In, in arrangement 1, changing the share of its Al that is replaced", "The 180° wall on (11-20), the armchair inversion boundary, in AlN with about 25% of its Al replaced, in arrangement 1, changing the guests"], "lab_check": "No measured barrier or binding energy was found, nor any directly measured wall energy, so those are unchecked. The main method met five of six marks on walls' structure and gap, which were set beforehand. At GaN's (10-10) wall one domain's Ga layers lie 7.5 pm along c from the other's N layers, against a measured 8 ± 1 (7% less), and the wall expands by 4.7 pm, against 0 ± 4, which is the miss (1.7% of the planes' spacing; Labat et al., doi:10.1021/acsnano.5b03857). That plane is lower than (11-20), as is seen. The gap there is unchanged within 0.4%, where luminescence suggests a fall of 0.55% (arXiv:1607.04036). That met its mark only barely, so small changes of a gap shouldn't be trusted. In GaN with 31% Sc, the steps between facing columns are 2% larger for the metals, and 15% smaller for N, than those imaged in a film that its authors modelled at that share (arXiv:2312.08645).", "wall_energy_mJ_per_m2": {"r²SCAN+rVV10": 311, "r²SCAN": 295, "PBEsol": 296, "LDA": 315, "HSE06": 292}, "mean_barrier_of_the_three_steps_in_both_directions_mJ_per_m2": {"r²SCAN+rVV10": 291, "r²SCAN": 290, "PBEsol": 267, "LDA": 281, "HSE06": 289}, "agreement": "The methods agree on the sign of the wall's energy, and span 7% of the largest value. The methods agree on the sign of the mean barrier to one step of the wall, and span 8% of the largest value.", "frame": "The wall lies in the xy plane, with the domain A above it and B below, and a step moves it upwards, so that B grows. From the non-polar parent, A's cations are shifted against its anions towards +x, and B's towards −x, and at a 90° wall both towards +z as well. A row is a line of atoms along x.", "steps": [{"band": 1, "cations_in_the_rows_that_reverse": {"Al": 6, "In": 2}, "barrier_upwards_and_downwards_eV": {"r²SCAN+rVV10": [2.102, 2.083], "r²SCAN": [2.101, 2.083], "PBEsol": [1.943, 1.937], "LDA": [2.01, 2.002], "HSE06": [2.081, 2.069]}}, {"band": 2, "cations_in_the_rows_that_reverse": {"Al": 6, "In": 2}, "barrier_upwards_and_downwards_eV": {"r²SCAN+rVV10": [2.33, 1.91], "r²SCAN": [2.328, 1.908], "PBEsol": [2.145, 1.747], "LDA": [2.218, 1.816], "HSE06": [2.305, 1.889]}}, {"band": 3, "cations_in_the_rows_that_reverse": {"Al": 6, "In": 2}, "barrier_upwards_and_downwards_eV": {"r²SCAN+rVV10": [1.852, 2.217], "r²SCAN": [1.851, 2.218], "PBEsol": [1.734, 2.045], "LDA": [1.802, 2.116], "HSE06": [1.851, 2.211]}}], "in_r²SCAN+rVV10": {"lattice_Å": {"a": 3.206, "c": 5.17}, "shift_between_the_domains_as_a_share_of_the_pure_host's": 1.058, "wall's_area_in_the_cell_Å2": 114.8, "pure_host's_wall_energy_mJ_per_m2": 299, "bonds_and_charges": {"about": "An ion's neighbours are the counter-ions within 1.27 times the mean of its three shortest bonds.", "in_a_single_domain": {"Al": {"ions_by_number_of_neighbours": {"4": 90}, "shortest_mean_longest_bond_Å": [1.827, 1.908, 1.981], "least_and_most_Bader_charge": [2.49, 2.5]}, "N": {"least_and_most_Bader_charge": [-2.49, -1.81]}, "In": {"ions_by_number_of_neighbours": {"4": 30}, "shortest_mean_longest_bond_Å": [2.072, 2.116, 2.17], "least_and_most_Bader_charge": [1.52, 1.57]}}, "within_2.9_Å_of_the_walls": {"Al": {"ions_by_number_of_neighbours": {"4": 48}, "shortest_mean_longest_bond_Å": [1.817, 1.901, 1.988], "least_and_most_Bader_charge": [2.49, 2.5]}, "N": {"least_and_most_Bader_charge": [-2.5, -1.8]}, "In": {"ions_by_number_of_neighbours": {"4": 16}, "shortest_mean_longest_bond_Å": [2.038, 2.112, 2.214], "least_and_most_Bader_charge": [1.54, 1.58]}}}}, "gap_on_the_k-mesh,_which_misses_Γ,_in_a_single_domain_and_with_the_walls_eV": {"r²SCAN+rVV10": [3.32, 3.32], "HSE06": [4.12, 4.11]}, "structure_in_r²SCAN+rVV10": {"about": "The atoms within 2.9 Å of the plane where the domains were joined, in Å.", "cell": [[10.34, 0.0, 0.0], [0.0, 11.106, 0.0], [-0.07, 2.78, 24.128]], "atoms": ["Al -0.266 4.539 -2.430", "Al 2.198 6.339 -2.351", "N 0.310 6.375 -2.395", "N 2.722 4.495 -2.401", "Al -0.286 10.118 -2.415", "Al 2.243 0.879 -2.405", "N 0.348 0.833 -2.471", "N 2.784 10.207 -2.253", "In 4.870 4.535 -2.425", "Al 7.545 6.345 -2.380", "N 5.667 6.486 -2.197", "N 8.158 4.551 -2.485", "In 4.897 10.118 -2.447", "Al 7.593 0.904 -2.537", "N 5.715 0.927 -2.614", "N 8.163 10.203 -2.527", "Al -0.172 1.802 -0.908", "Al 2.190 3.601 -0.808", "N 0.286 3.638 -0.832", "N 2.699 1.798 -0.811", "Al -0.212 7.305 -0.822", "Al 2.259 9.118 -0.822", "N 0.297 9.145 -0.872", "N 2.794 7.294 -0.835", "In 4.906 1.736 -0.863", "Al 7.653 3.623 -0.890", "N 5.779 3.587 -0.814", "N 8.260 1.871 -1.069", "Al 4.745 7.332 -0.801", "In 7.487 9.058 -0.882", "N 5.306 9.057 -0.692", "N 8.245 7.120 -0.843", "Al 0.467 10.095 0.786", "Al 2.829 0.779 0.838", "N 0.027 0.843 0.787", "N 2.365 10.037 0.830", "Al 0.385 4.557 0.858", "Al 2.903 6.371 0.859", "N -0.112 6.372 0.869", "N 2.338 4.556 0.850", "Al 5.436 10.025 0.896", "In 8.175 0.909 0.804", "N 4.720 0.609 0.892", "N 7.295 10.178 0.868", "In 5.648 4.656 0.951", "Al 8.300 6.284 0.824", "N 4.781 6.533 0.861", "N 7.851 4.475 0.841", "Al 0.507 7.292 2.393", "Al 3.021 9.158 2.380", "N -0.126 9.058 2.230", "N 2.394 7.330 2.434", "Al 0.443 1.812 2.410", "Al 2.907 3.618 2.418", "N -0.158 3.634 2.443", "N 2.356 1.784 2.403", "Al 5.475 7.312 2.386", "In 8.107 9.121 2.439", "N 4.954 9.142 2.498", "N 7.366 7.144 2.219", "In 5.533 1.725 2.464", "Al 8.265 3.612 2.473", "N 4.770 3.662 2.571", "N 7.645 1.863 2.586"]}, "run_times": ["r²SCAN+rVV10 relaxation of the unit cell, with starts or steps proposed by the learned potential PET-MAD, and its Berry phases (4 atoms): 26 s on 8 vCPUs (AMD EPYC).", "r²SCAN+rVV10 relaxations and elastic bands of a clean wall in the DFT code, with starts or steps proposed by the learned potential PET-MAD (60 atoms): 322 s on 8 vCPUs (AMD EPYC).", "r²SCAN+rVV10 single points, with a search for lower electronic states (60 atoms): 61 s on 8 vCPUs (AMD EPYC).", "r²SCAN+rVV10 relaxations of the alloy's two single domains, in the DFT code, with starts or steps proposed by the learned potential PET-MAD (240 atoms): 607 s on 16 vCPUs (Intel Xeon).", "r²SCAN+rVV10 relaxations of the alloy with the wall at one place, in the DFT code, with starts or steps proposed by the learned potential PET-MAD, 5 runs (240 atoms): 232 to 676 s each on 16 vCPUs (AMD EPYC, Intel Xeon).", "r²SCAN+rVV10 elastic bands of one step of the wall, in the DFT code, with starts or steps proposed by the learned potential PET-MAD, 3 runs (240 atoms): 2,023 to 2,896 s each on 16 vCPUs (AMD EPYC, Intel Xeon).", "r²SCAN+rVV10 single points, with a search for lower electronic states (240 atoms): 646 s on 16 vCPUs (Intel Xeon).", "r²SCAN relaxation of the unit cell, with starts or steps proposed by the learned potential PET-MAD, and its Berry phases (4 atoms): 22 s on 8 vCPUs (AMD EPYC).", "r²SCAN single points, with a search for lower electronic states (240 atoms): 462 s on 16 vCPUs (AMD EPYC).", "PBEsol relaxation of the unit cell, with starts or steps proposed by the learned potential PET-MAD, and its Berry phases (4 atoms): 20 s on 8 vCPUs (AMD EPYC).", "PBEsol single points, with a search for lower electronic states (240 atoms): 731 s on 16 vCPUs (Intel Xeon).", "LDA relaxation of the unit cell, with starts or steps proposed by the learned potential PET-MAD, and its Berry phases (4 atoms): 17 s on 8 vCPUs (AMD EPYC).", "LDA single points, with a search for lower electronic states (240 atoms): 373 s on 16 vCPUs (Intel Xeon).", "HSE06 relaxation of the unit cell, with starts or steps proposed by the learned potential PET-MAD (4 atoms): 19 s on 8 vCPUs (AMD EPYC).", "HSE06 single points, with a search for lower electronic states (240 atoms): 193 s on one H100."]}